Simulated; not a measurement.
{"formula": "Ca2BiZnO5", "space_group": "Cmc2_1", "property": "band gap", "method": {"name": "HSE06, without phonons or spin–orbit coupling, but for the values that name the coupling", "program": "dft", "known_error": "We have no test on such magnets, and in our tests on 44 magnetic insulators of 3d metals HSE06 missed the measured gap by 0.7 eV on average."}, "notes": ["Whether the gap is direct is judged in the zone of the magnetic cell, which is twice as large as the crystal's primitive cell and folds its bands.", "That is with the moments along c, and is only an estimate, since a magnet's band edges may be other states in the two methods.", "The remaining notes are on the crystal's structure and ground state.", "r²SCAN can choose the wrong magnetic order, or give one to a crystal that really has none."], "caution": "The crystal's structure or ground state is in some doubt; see the notes after the results.", "values": {"band_gap_eV": 0.93, "gap_type": "indirect", "least_direct_gap_eV": 1.27, "band_gap_with_spin_orbit_eV": 0.9, "sizes_of_the_largest_moments_within_atomic_spheres_μB": {"O": 0.29, "Bi": 0.1}}, "structure": {"cell": {"a": 3.333, "b": 13.504, "c": 11.01}, "sites": [["Ca", "4a", 0, 0.1179, 0], ["Ca", "4a", 0, 0.1185, 0.4881], ["Bi", "4a", 0, 0.2397, 0.7281], ["Zn", "4a", 0, 0.4921, 0.2563], ["O", "4a", 0, 0.0771, 0.7059], ["O", "4a", 0, 0.2687, 0.3737], ["O", "4a", 0, 0.2795, 0.0887], ["O", "4a", 0, 0.3896, 0.6536], ["O", "4a", 0, 0.4911, 0.9326]], "relaxed_in": "r²SCAN", "starting_structure": "a calculated one from the Alexandria database"}, "ground_state": {"method": "r²SCAN", "program": "dft", "energy_above_hull_meV_per_atom": 106, "band_gap_eV": 0.26, "band_gap_with_spin_orbit_eV": 0.23, "magnetic_order": "antiferromagnetic"}, "notes_on_the_results": {"notes": ["The gap with spin–orbit coupling is HSE06's, less the 0.03 eV that the coupling takes from the gap in r²SCAN on this structure.", "The coupling changes the ground state's gap by at most a third, and on average narrows its direct gaps by under a third of the least one, so the bands are taken not to be inverted by it.", "The remaining notes are on the crystal's structure and ground state.", "The ground state's band edges weren't searched for again with spin–orbit coupling, so its gap with that may be too wide.", "By the formula's charges, its Bi has a partly filled s shell, so in the real crystal those ions may split into two valences, and have no moments. In our tests the lowest forms of BaBiO₃, SrBiO₃ and BiO₂ had two Bi sites and no moments."]}, "run_times": {"this_property": ["HSE06 single point with band energies, 7 runs (36 atoms, 24 k-points, spin-polarised): from 98 s (bands at 6 k-points) to 2.1 min (bands at 10 k-points) on 32 vCPUs (AMD EPYC), summing to 13 min."]}}